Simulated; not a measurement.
{"reaction": "ZrCp2H2 → ZrCp2H + H", "what": "Loss of H from bis(cyclopentadienyl)dihydridozirconium as a radical, in the gas", "ligands": {"Cp": "cyclopentadienyl"}, "about": "Each species is calculated as one uncharged molecule in vacuum, in its lowest form found, whatever its form in a real solid, liquid or vapour. Molecules are chosen to fill series, and some have never been made.", "series": ["Loss of H from MCp2H2 as a radical, in the gas", "Loss of X from ZrCp2X2 as a radical, in the gas", "Loss of H from ZrHₙCp₄₋ₙ as a radical, in the gas"], "method": {"program": "The DFT code, in Gaussian basis sets, with all electrons and scalar relativity (X2C).", "structures": "Shapes, conformers and spins were searched with the learned potential OrbMol-v2. The lowest few of each spin were then relaxed in PBE0-D3(BJ), which also gave the harmonic vibrations. That used x2c-TZVPPall on C and H, and the energies' basis on other atoms.", "energies": "Single points on those structures, each with a search for lower electronic states, in x2c-TZVPPall (quadruple zeta from K on) with added diffuse functions, and with no counterpoise correction. Open shells are unrestricted, and so is a singlet where that lowers it. Each species has the spin that is lowest in ωB97M-V, which is the main method. ωB97M(2) is a double hybrid. Its second-order term can fail badly for a partly filled d shell, above all in the first row.", "CCSD(T)": "On restricted Hartree–Fock orbitals, in x2c-TZVPPall, plus MP2's change on going to x2c-QZVPPall with added diffuse functions. Hf to Hg instead have cc-pwCVTZ-PP and cc-pwCVQZ-PP, with core potentials. The valence is correlated, with any shells just under it, and the rest is frozen. It isn't extrapolated to a complete basis.", "thermal_terms": "An ideal gas at 1 bar, of rigid rotors with PBE0-D3(BJ)'s unscaled harmonic vibrations. The entropy of modes under about 100 cm⁻¹ is damped by Grimme's formula. Only one conformer counts, so entropies and free energies of floppy molecules are rough. All the methods share these terms, and the spin–orbit shift.", "charges_and_bond_orders": "Intrinsic charges and spin populations come from the DFT code's own form of intrinsic atomic orbitals, and bond orders are Wiberg–Mayer indices in similar orbitals.", "spin_orbit_coupling": "Its shift is that of self-consistent two-component PBE0, in a triple-zeta basis with spin–orbit core potentials on heavy atoms. A light degenerate radical has its first-order lowering instead, and a free F, Cl or Br atom has its hydride's shift plus that lowering (an atom's from the DFT code's built-in PBE atom)."}, "check_against_measurements": "This reaction counts as unchecked, as the check had too few cases like it. On 30 measured transition metals' bond enthalpies (nearly all to F, Cl or methyl, and none of them to Zr or Hf), ωB97M-V is off by a mean of 18 kJ/mol (4.8%), and passes the marks that were set beforehand.", "check_of_the_search": "Of 139 random reactions that were searched again, with 2.5 times the effort and other random starts, 0 of 263 species and 2 of 32 saddles came out over 4 kJ/mol lower. The largest fall in a barrier was 41 kJ/mol (13%). The reaction enthalpies moved by a mean of 0.1 kJ/mol (0.04%). That leaves out 1 whose repeat hadn't ended.", "products_less_reactants": {"enthalpy_at_298_K_kJ_per_mol": {"ωB97M-V": 288.2, "PBE0-D3(BJ)": 276.4, "r²SCAN-D4": 281.4, "ωB97M(2)": 289.6, "CCSD(T)": 291.4}, "agreement": "The 5 values agree on its sign. They span 15 kJ/mol, or 5% of ωB97M-V's.", "its_parts_kJ_per_mol": {"ωB97M-V electronic energy": 303.2, "spin–orbit shift": -0.1, "PBE0-D3(BJ) zero-point energy": -21.1, "heating to 298 K": 6.3}, "PBE0-D3(BJ)_entropy_at_298_K_J_per_mol_K": 129, "ωB97M-V_Gibbs_energy_at_1_bar_kJ_per_mol": {"298 K": 250, "500 K": 223, "700 K": 196}, "D3(BJ)_dispersion's_part_of_PBE0's_value_kJ_per_mol": 4.5}, "the_broken_bond_in_PBE0-D3(BJ)": {"ligand": "H", "distances_Å": {"Zr–H": 1.861}, "bond_order": 0.81, "relaxed_force_constant_N_per_m": 147, "ligand's_intrinsic_charge_e": -0.29, "ligand's_Bader_charge_e": -0.52, "electronic_energy_to_part_the_unrelaxed_fragments_kJ_per_mol": 301, "their_relaxation_afterwards_kJ_per_mol": {"the rest": -10, "the ligand": 0}}, "ceilings_on_the_rate": {"method": "A rough ceiling, as no path was searched: the equilibrium constant, times the rate at which the two products would rejoin if every collision of hard spheres 5 Å across did so, and at most kT/h. A barrier to rejoining, a change of spin or the need to line up makes the real rate lower, perhaps by powers of ten. It's the forward rate alone, in the high-pressure limit, so a small molecule at a reactor's pressure can be far slower, and a surface far faster. The rates aren't checked against measurements, and an error of 10 kJ/mol changes one 8-fold at 300 °C. The methods share their entropies, whose error can be tenfold too, and isn't in the spread.", "200 °C": {"log10_of_the_rate_per_s": {"ωB97M-V": -14.5, "PBE0-D3(BJ)": -13.2, "r²SCAN-D4": -13.7, "ωB97M(2)": -14.6, "CCSD(T)": -14.8}, "spread_across_methods_in_powers_of_ten": 1.7, "in_ωB97M-V": {"set_by": "the products' parting", "ΔH_kJ_per_mol": 290, "log10_of_the_prefactor_of_exp(−ΔH/RT)_per_s": 17.6}}, "300 °C": {"log10_of_the_rate_per_s": {"ωB97M-V": -8.9, "PBE0-D3(BJ)": -7.8, "r²SCAN-D4": -8.3, "ωB97M(2)": -9.0, "CCSD(T)": -9.2}, "spread_across_methods_in_powers_of_ten": 1.4, "in_ωB97M-V": {"set_by": "the products' parting", "ΔH_kJ_per_mol": 291, "log10_of_the_prefactor_of_exp(−ΔH/RT)_per_s": 17.6}}, "400 °C": {"log10_of_the_rate_per_s": {"ωB97M-V": -5.0, "PBE0-D3(BJ)": -4.1, "r²SCAN-D4": -4.5, "ωB97M(2)": -5.1, "CCSD(T)": -5.3}, "spread_across_methods_in_powers_of_ten": 1.2, "in_ωB97M-V": {"set_by": "the products' parting", "ΔH_kJ_per_mol": 292, "log10_of_the_prefactor_of_exp(−ΔH/RT)_per_s": 17.6}}}, "species": [{"species": "ZrCp2H2", "name": "bis(cyclopentadienyl)dihydridozirconium", "formula": "C10H12Zr", "spin": "singlet", "starts_relaxed": {"by the learned potential": 32, "by DFT, until clearly higher": 1}, "in_PBE0-D3(BJ)": {"bonds_to_the_centre": [{"ligand": "Cp", "count": 2, "binds": "by 5 of its 5 possible donor atoms", "distances_Å": {"Zr–C": [2.471, 2.472, 2.51, 2.511, 2.515]}, "sum_of_those_bonds'_orders": 1.27, "ligand's_intrinsic_charge_e": -0.24}, {"ligand": "H", "count": 2, "distances_Å": {"Zr–H": 1.861}, "bond_order": 0.81, "relaxed_force_constant_N_per_m": 147, "ligand's_intrinsic_charge_e": -0.29}], "angles_degrees": {"Cp–Zr–Cp": [138], "Cp–Zr–H": [101, 102], "H–Zr–H": [113]}, "centre's_charge_e": {"intrinsic": 1.06, "Bader": 2.01}, "dipole_moment_D": 1.83, "highest_filled_level_eV": -7.02, "orbital_gap_eV": 5.5, "zero_point_energy_kJ_per_mol": 477.0, "entropy_at_298_K_J_per_mol_K": 408, "strongest_harmonic_infrared_bands_[cm⁻¹,km/mol]": [[547, 147], [819, 345], [1042, 41], [1595, 296], [1620, 202]], "atoms_Å": "Zr 0.000 0.000 0.000; C -0.653 -0.451 -2.381; C -1.144 0.835 -2.078; C -2.146 0.711 -1.094; C -2.258 -0.655 -0.765; C -1.333 -1.375 -1.561; H 0.118 -0.682 -3.097; H -0.794 1.762 -2.507; H -2.707 1.520 -0.657; H -2.946 -1.081 -0.051; H -1.194 -2.445 -1.561; C 0.363 -2.129 1.204; C 1.617 -1.487 1.217; C 1.495 -0.319 1.998; C 0.176 -0.248 2.491; C -0.530 -1.361 1.993; H 0.130 -3.056 0.704; H 2.507 -1.815 0.705; H 2.272 0.411 2.167; H -0.223 0.531 3.120; H -1.562 -1.602 2.199; H 1.574 0.023 -0.993; H -0.430 1.657 0.729"}}, {"species": "ZrCp2H", "name": "bis(cyclopentadienyl)hydridozirconium", "formula": "C10H11Zr", "spin": "doublet", "⟨S²⟩_in_ωB97M-V": 0.752, "starts_relaxed": {"by the learned potential": 32, "by DFT, until clearly higher": 1}, "in_PBE0-D3(BJ)": {"bonds_to_the_centre": [{"ligand": "Cp", "count": 2, "binds": "by 5 of its 5 possible donor atoms", "distances_Å": {"Zr–C": [2.451, 2.461, 2.489, 2.507, 2.516]}, "sum_of_those_bonds'_orders": 1.32, "ligand's_intrinsic_charge_e": -0.32}, {"ligand": "H", "count": 1, "distances_Å": {"Zr–H": 1.887}, "bond_order": 0.78, "relaxed_force_constant_N_per_m": 134, "ligand's_intrinsic_charge_e": -0.34}], "angles_degrees": {"Cp–Zr–Cp": [142], "Cp–Zr–H": [107]}, "centre's_charge_e": {"intrinsic": 0.98, "Bader": 1.73}, "centre's_intrinsic_spin_population": 0.93, "dipole_moment_D": 1.78, "highest_filled_level_eV": -4.34, "orbital_gap_eV": 2.76, "zero_point_energy_kJ_per_mol": 455.9, "entropy_at_298_K_J_per_mol_K": 422, "strongest_harmonic_infrared_bands_[cm⁻¹,km/mol]": [[178, 66], [790, 177], [820, 46], [1035, 41], [1561, 311]], "atoms_Å": "Zr 0.000 0.000 0.000; C -1.718 1.790 0.419; C -1.863 0.844 1.451; C -2.271 -0.378 0.869; C -2.388 -0.170 -0.529; C -2.040 1.174 -0.809; H -1.384 2.810 0.546; H -1.665 1.014 2.497; H -2.493 -1.291 1.399; H -2.713 -0.902 -1.252; H -2.055 1.650 -1.777; C 0.704 -2.342 -0.263; C 0.206 -1.914 -1.520; C 1.087 -0.934 -2.038; C 2.129 -0.768 -1.101; C 1.901 -1.632 -0.014; H 0.273 -3.102 0.369; H -0.677 -2.292 -2.011; H 0.998 -0.433 -2.989; H 2.950 -0.070 -1.187; H 2.516 -1.714 0.867; H 0.952 0.534 1.539"}}, {"species": "H", "name": "hydrogen atom", "formula": "H", "smiles": "[H]", "spin": "doublet", "⟨S²⟩_in_ωB97M-V": 0.75}], "run_times": ["search over shapes, conformers and spins, with the learned potential OrbMol-v2, 2 runs (22 to 23 atoms): 123 to 219 s each on 4 vCPUs (AMD EPYC).", "PBE0-D3(BJ) relaxations and vibrations, in the DFT code, 2 runs (22 to 23 atoms): 407 to 871 s each on 8 vCPUs (AMD EPYC).", "single points in four functionals, with PBE0's charges and bond orders, in the DFT code, 2 runs (22 to 23 atoms): 237 to 505 s each on 8 vCPUs (AMD EPYC).", "PBE0-D3(BJ) relaxations and vibrations, in the DFT code (1 atoms): 4 s on 4 vCPUs (Intel Xeon).", "single points in four functionals, with PBE0's charges and bond orders, in the DFT code (1 atoms): 7 s on 4 vCPUs (Intel Xeon).", "PBE0 single points without and with spin–orbit coupling, in the DFT code, 2 runs (22 to 23 atoms): 32 to 262 s each on 8 vCPUs (AMD EPYC).", "CCSD(T) in a triple-zeta basis, and MP2 in a quadruple-zeta one, in the DFT code, 2 runs (22 to 23 atoms): 27 to 137 s each on one H200.", "PBE0 single points without and with spin–orbit coupling, in the DFT code (1 atoms): 3 s on 4 vCPUs (AMD EPYC).", "CCSD(T) in a triple-zeta basis, and MP2 in a quadruple-zeta one, in the DFT code (1 atoms): 2 s on 4 vCPUs (AMD EPYC).", "PBE0-D3(BJ) single points of the two unrelaxed fragments, in the DFT code (22 atoms): 25 s on 8 vCPUs (AMD EPYC)."]}